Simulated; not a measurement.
{"formula": "TaMoGa", "space_group": "I4mm", "property": "orbital make-up of the electronic states", "method": {"name": "r²SCAN, with Löwdin's projections of the states", "program": "our DFT code", "known_error": "In our tests on 61 crystals, our DFT code and VASP agreed within 0.05 eV on a centre and 1 point on a share nine times in ten, but another choice of orbitals often changes a share by 10 to 60% of itself, and typically moves a centre by 0.1 eV, or by 0.3 for an early metal's d and 0.7 for a metal's p."}, "notes": ["Our DFT code projects the states on free atoms' orbitals, made orthogonal by Löwdin's method, and our own script averages over energy, so counts and shares are approximate.", "A shell's centre is the mean energy of the middle 80% of its filled states, over all its element's atoms, and its marks are the means around their 10% and 90% points. Its count includes its share of the bonds, so a formally empty shell has one too.", "Energies are from the Fermi level, and states are counted down to −17 eV. A shell may have gaps between its marks, so its centre is a mean and needn't be a level. Weight in a distant band can pull a mark far out, and the centre too.", "Densities of states are of both spins, and are converged to about 5%, except beside narrow peaks and in dips. Those at the Fermi level are averaged over about 0.1 eV, so beside a steep edge they take in its tail.", "The rest of the states lies in shells that aren't named, such as most elements' outer s, or in no orbital, as between the atoms. Most metals' empty p shells aren't projected on, so their neighbours' counts and shares take in part of that weight.", "These states are calculated without spin–orbit coupling, which would split Ta 5d."], "structure": {"cell": {"a": 3.362, "c": 8.577}, "sites": [["Ta", "2a", 0, 0, 0], ["Mo", "2a", 0, 0, 0.3392], ["Ga", "2a", 0, 0, 0.6738]], "relaxed_in": "r²SCAN", "starting_structure": "a calculated one from the Alexandria database"}, "values": {"filled_shells": {"Ta 5d": {"electrons_per_atom": 3.9, "centre_eV": -2.39, "lower_mark_eV": -5.3, "upper_mark_eV": -0.7}, "Mo 4d": {"electrons_per_atom": 5.4, "centre_eV": -2.17, "lower_mark_eV": -4.7, "upper_mark_eV": -0.6}, "Ga 4s": {"electrons_per_atom": 1.1, "centre_eV": -7.3, "lower_mark_eV": -9.0, "upper_mark_eV": -3.2}, "Ga 4p": {"electrons_per_atom": 2.3, "centre_eV": -3.23, "lower_mark_eV": -6.3, "upper_mark_eV": -0.9}}, "states_at_the_fermi_level_per_eV_per_atom": 0.32, "mean_states_per_eV_per_atom_in_ranges_from_the_fermi_level": {"−1.5 to 0 eV": 0.8, "−0.3 to 0 eV": 0.35, "0 to 0.3 eV": 0.24, "0 to 1.5 eV": 0.53}, "shares_at_the_fermi_level_percent": {"Mo 4d": 50, "Ta 5d": 38, "Ga 4p": 7, "Ga 4s": 1, "the rest": 4}, "states_at_the_fermi_level_per_eV_per_atom_of_its_element": {"Ta 5d": 0.36, "Mo 4d": 0.47, "Ga 4s": 0.008, "Ga 4p": 0.067}}, "ground_state": {"method": "r²SCAN", "program": "our DFT code", "energy_above_hull_meV_per_atom": 76, "magnetic_order": "none"}, "notes_on_the_results": {"notes": ["Within 1.5 eV of the Fermi level the density of states, per eV and atom and averaged over about 0.1 eV, is highest (1.05) at −0.60 eV. It stays above half of that from −2.83 to −0.33 eV, which reaches beyond those 1.5 eV. Within 1.5 eV of the Fermi level it is lowest (0.21) at +0.20 eV."]}, "run_times": {"this_property": ["Our DFT code, r²SCAN single point with density of states (3 atoms, 11×11×11 k-mesh, 21×21×21 k-mesh for the density of states): 31 s on 4 vCPUs (AMD EPYC)."]}}